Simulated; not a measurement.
{"material": "amorphous SiO₂/largely crystalline HfO₂ with an oxide layer of 50% Nd and 50% Sc, at 3.6×10¹⁴ cations/cm²", "family": "thinner and thicker dipole layers between amorphous silica and largely crystalline hafnia", "design": {"dopant": "Sc", "codopant": "Nd", "share": 50, "cations": 4}, "added_cations_1e14_per_cm2": {"Nd": 1.81, "Sc": 1.81}, "method": "Learned potentials made this structure. NEP89 quenched the two films, and PET-MAD relaxed them, and then, with every mass set to 25 u, melted the middle of the stack at 5000 K, held it at 3200 K for 4.5 ps, cooled it to 1400 K in 9 ps and then to 100 K, and relaxed it. r²SCAN in our DFT code at 500 eV (PAW, Γ point, dipole correction) then relaxed it for up to 12 steps, towards 0.12 eV/Å. Atoms tagged 0 stayed where the potentials put them, and those tagged 2 moved as one body. The undoped stacks' and crystalline oxides' values were calculated beforehand in our DFT code, with the same PAW files. A threshold shift is the vacuum step of a blank, which is the same stack with a layer of HfO₂, less this stack's. The learned potential is poor for open 4f shells, so it melted La in place of Nd, and only the DFT relaxation tells the two apart. There Nd is trivalent, with its 4f electrons held in the core, so their levels are left out of the gap. The blank's layer has as many cations as this one. What HSE06 adds to the blank is taken from a blank with eight. No cell was tested for whether bonds still join the silica to the hafnia.", "check_against_measurements": "At this dose the method failed its check. With La, Al and Y, mean shifts from the blank were 0.165 V off, where predicting no shift gives 0.166, though the three came out in the measured order. From the stack with no layer, which wasn't the check's zero, they were 0.05 V off. The measured values were interpolated or scaled from other doses, and the other elements and quantities are unchecked at this one. No measured shift was compared for Nd. Measured with Sc alone, in other stacks: −0.05 V for a whole film of its oxide, with fixed charge taken out (Adachi et al., ECS Transactions 11(4), 157, 2007).", "limits": "There is no silicon channel, gate metal or fixed charge, and the layer was put at the interface by hand. The potentials have no explicit long-range electrostatics. PET-MAD's energies favour large dipoles more than r²SCAN's do, so it probably exaggerates differences between layers. The slab's free faces can set its gap. The melt's height is fixed by an assumed volume for each oxide, which the added thickness mostly repeats.", "note": "This is one small glass. Its step scatters from glass to glass by 0.6 to 1.2 V, depending on the layer, so only the mean of many is a prediction. A state's shares are as our DFT code divides it among the atoms, and another division would give other shares.", "caution": "Some of these results are doubtful; see the notes after them.", "zero_of_the_shifts": "The blank only adds HfO₂ to HfO₂, which should shift nothing, yet its vacuum step lies 0.21 ± 0.05 V from that of the stack with no layer, for an unknown cause. So the zero of these shifts is unsure by about that much, and those from the blank were mostly more negative than the measured ones.", "threshold_shift_of_all_cells_V": {"mean": -0.239, "standard_error": 0.07, "cells": 127, "mean_from_the_stack_with_no_layer": -0.028}, "r2SCAN": {"vacuum_step_hafnia_less_silica_eV": -1.7, "slab_gap_eV": 4.483, "highest_filled_state_shares": {"O": 0.95, "Si": 0.0, "Hf": 0.05, "Nd": 0.0, "Sc": 0.0}, "lowest_empty_state_shares": {"O": 0.44, "Si": 0.0, "Hf": 0.44, "Nd": 0.06, "Sc": 0.06}, "threshold_shift_V": 0.741, "largest_force_left_eV_per_angstrom": 0.087, "dopants": {"Nd": {"effective_coordination_number": 5.67, "oxygen_bond_angstrom": 2.363, "share_of_its_oxygens_on_Si": 0.36, "share_of_its_oxygens_on_Hf": 0.82}, "Sc": {"effective_coordination_number": 4.57, "oxygen_bond_angstrom": 2.035, "share_of_its_oxygens_on_Si": 0.3, "share_of_its_oxygens_on_Hf": 0.7}}, "Si_O_Si_bridges": 44, "oxygens_on_one_Si": 9, "O_O_bonds": 0}, "structure_from_the_learned_potentials": {"cell_angstrom": [10.5, 10.5, 27.0], "elements": "O O O Si O O Si Si O O O O O O Si O O Si Si O O O Si O O Si Si Si Si O O O Si Si O O O O O O O O O Si O Si O O O O O O Si Si Si O Si O Si O Si O O Si O Si Si O O O O O O O Hf O O O Hf O O O Hf O O O O Hf Hf Hf O Hf Hf Hf O Hf Hf O Hf O Hf Hf O O O Hf Hf O O O O O Hf O O O Hf O O O Hf Hf O Hf O Hf Hf O O O O O O O O O Hf O O O O O O O Nd Nd O Sc O O O O O Sc", "tags": "0010101110110011100001100000111101010111100011001100110001111111000011002121222112111212221121211121112122122111121222122221211111122211222212121111111111", "positions_angstrom": [[1.993, 1.491, 8.609], [4.124, 2.274, 7.212], [1.186, 8.063, 9.943], [9.264, 4.665, 5.688], [8.378, 8.967, 11.908], [5.684, 2.677, 5.181], [4.562, 10.104, 9.26], [5.249, 2.028, 11.238], [6.708, 1.697, 11.953], [8.797, 4.752, 7.242], [6.598, 7.231, 11.09], [0.507, 5.668, 9.272], [2.145, 7.383, 7.672], [10.11, 0.345, 8.364], [5.11, 4.456, 9.581], [9.62, 6.362, 16.271], [5.073, 1.015, 9.942], [0.971, 0.713, 7.602], [4.201, 2.12, 5.606], [4.209, 0.537, 5.244], [8.827, 8.846, 5.698], [4.045, 1.976, 12.31], [8.7, 10.131, 8.98], [0.707, 1.694, 6.319], [6.186, 9.282, 5.677], [2.077, 8.446, 6.44], [9.853, 7.606, 6.007], [4.667, 9.713, 6.065], [5.316, 9.798, 13.706], [3.685, 7.737, 11.227], [5.53, 3.598, 10.885], [6.414, 4.467, 8.614], [0.854, 7.152, 8.637], [10.474, 3.931, 13.116], [7.365, 2.613, 7.312], [3.695, 3.696, 9.234], [4.688, 10.034, 7.654], [3.074, 9.858, 9.867], [8.961, 6.394, 10.73], [8.631, 8.574, 9.47], [1.697, 9.252, 12.145], [10.065, 7.369, 7.634], [2.804, 2.816, 5.033], [7.881, 3.848, 8.229], [6.082, 9.874, 12.258], [7.579, 0.083, 11.853], [1.689, 9.894, 7.044], [1.978, 3.761, 7.31], [10.478, 4.479, 11.594], [4.75, 6.014, 9.763], [3.549, 8.567, 5.764], [7.71, 10.076, 7.701], [2.418, 8.704, 10.804], [9.817, 5.109, 10.252], [2.926, 2.761, 8.179], [8.186, 3.61, 5.015], [1.425, 3.113, 5.925], [5.415, 8.772, 9.601], [8.127, 7.766, 10.804], [8.123, 0.436, 10.297], [5.113, 7.431, 10.46], [8.342, 0.523, 13.292], [8.924, 3.396, 13.452], [2.149, 9.514, 13.69], [9.304, 6.249, 5.271], [7.235, 2.443, 5.689], [7.643, 9.903, 6.09], [7.726, 0.898, 5.399], [8.845, 3.939, 9.569], [1.229, 8.636, 14.683], [0.268, 4.088, 5.354], [0.856, 7.983, 5.456], [8.569, 4.635, 21.933], [7.114, 6.46, 16.04], [2.024, 2.882, 21.557], [5.6, 0.798, 14.417], [8.566, 1.136, 21.928], [0.553, 9.883, 20.171], [9.939, 8.132, 20.458], [4.13, 1.152, 18.227], [4.471, 9.794, 16.416], [0.551, 2.884, 20.17], [5.754, 8.073, 16.568], [1.918, 2.911, 16.192], [7.244, 4.499, 17.671], [3.276, 9.89, 19.974], [6.687, 4.152, 14.589], [2.025, 9.883, 21.559], [2.025, 6.382, 21.552], [7.276, 6.383, 21.56], [7.513, 1.927, 15.897], [3.293, 3.046, 17.766], [4.691, 8.135, 20.455], [3.158, 9.753, 17.919], [3.319, 8.135, 21.925], [8.356, 9.837, 17.87], [8.325, 6.34, 17.859], [7.001, 9.806, 16.377], [7.272, 2.882, 21.557], [1.519, 10.21, 16.948], [8.339, 2.759, 17.807], [0.573, 4.679, 16.629], [0.876, 1.134, 21.985], [4.496, 6.407, 16.317], [3.319, 4.632, 21.923], [9.939, 1.133, 20.458], [7.267, 2.274, 13.941], [6.128, 8.137, 21.985], [5.801, 2.882, 20.167], [4.482, 8.083, 18.314], [9.759, 4.706, 18.332], [9.619, 3.262, 16.263], [5.734, 0.973, 16.608], [3.278, 6.385, 19.969], [8.402, 6.604, 13.475], [5.804, 6.385, 20.171], [4.686, 1.132, 20.457], [0.878, 4.636, 21.983], [1.979, 4.604, 18.111], [8.527, 9.884, 19.974], [7.274, 9.883, 21.557], [9.937, 4.634, 20.458], [8.569, 8.133, 21.931], [8.473, 5.26, 14.739], [0.878, 8.13, 21.984], [3.113, 6.357, 17.832], [0.639, 8.202, 16.638], [5.99, 8.538, 14.486], [3.764, 9.404, 13.628], [9.63, 1.105, 18.184], [9.723, 8.122, 18.298], [8.526, 6.383, 19.975], [0.554, 6.383, 20.163], [6.127, 4.633, 21.982], [7.005, 1.152, 18.198], [4.724, 2.85, 16.277], [4.69, 4.633, 20.453], [6.125, 1.133, 21.984], [3.272, 2.879, 19.97], [3.318, 1.135, 21.933], [4.497, 4.632, 18.251], [8.523, 2.887, 19.973], [1.988, 8.071, 18.15], [5.805, 9.884, 20.164], [8.365, 8.669, 14.28], [0.187, 1.177, 15.745], [1.675, 6.399, 16.356], [5.711, 4.759, 16.363], [7.172, 8.025, 18.088], [0.078, 4.964, 14.38], [1.936, 0.566, 14.168], [1.172, 2.889, 13.296], [9.56, 9.559, 16.179], [2.887, 2.233, 13.859]]}, "structure_after_r2SCAN": {"cell_angstrom": [10.5, 10.5, 27.0], "elements": "O O O Si O O Si Si O O O O O O Si O O Si Si O O O Si O O Si Si Si Si O O O Si Si O O O O O O O O O Si O Si O O O O O O Si Si Si O Si O Si O Si O O Si O Si Si O O O O O O O Hf O O O Hf O O O Hf O O O O Hf Hf Hf O Hf Hf Hf O Hf Hf O Hf O Hf Hf O O O Hf Hf O O O O O Hf O O O Hf O O O Hf Hf O Hf O Hf Hf O O O O O O O O O Hf O O O O O O O Nd Nd O Sc O O O O O Sc", "tags": "0010101110110011100001100000111101010111100011001100110001111111000011002121222112111212221121211121112122122111121222122221211111122211222212121111111111", "positions_angstrom": [[1.993, 1.491, 8.609], [4.124, 2.274, 7.212], [1.197, 8.05, 9.951], [9.264, 4.665, 5.688], [8.544, 8.805, 11.846], [5.684, 2.677, 5.181], [4.633, 10.028, 9.252], [5.439, 1.89, 11.25], [6.913, 1.563, 11.938], [8.797, 4.752, 7.242], [6.668, 7.141, 11.032], [0.566, 5.635, 9.216], [2.145, 7.383, 7.672], [10.11, 0.345, 8.364], [5.148, 4.36, 9.603], [10.053, 5.998, 16.157], [5.207, 0.89, 9.965], [0.971, 0.713, 7.602], [4.201, 2.12, 5.606], [4.209, 0.537, 5.244], [8.827, 8.846, 5.698], [4.322, 1.834, 12.4], [8.743, 10.06, 8.939], [0.707, 1.694, 6.319], [6.186, 9.282, 5.677], [2.077, 8.446, 6.44], [9.853, 7.606, 6.007], [4.667, 9.713, 6.065], [5.621, 9.53, 13.636], [3.74, 7.671, 11.171], [5.656, 3.451, 10.841], [6.433, 4.473, 8.617], [0.854, 7.152, 8.637], [10.739, 3.644, 12.943], [7.365, 2.613, 7.312], [3.718, 3.63, 9.271], [4.688, 10.034, 7.654], [3.135, 9.812, 9.841], [9.04, 6.28, 10.673], [8.635, 8.488, 9.396], [1.867, 9.197, 12.146], [10.065, 7.369, 7.634], [2.804, 2.816, 5.033], [7.881, 3.848, 8.229], [6.27, 9.724, 12.152], [7.768, -0.079, 11.804], [1.689, 9.894, 7.044], [1.978, 3.761, 7.31], [10.646, 4.331, 11.476], [4.77, 5.902, 9.821], [3.549, 8.567, 5.764], [7.71, 10.076, 7.701], [2.488, 8.649, 10.761], [9.91, 5.007, 10.191], [2.926, 2.761, 8.179], [8.186, 3.61, 5.015], [1.425, 3.113, 5.925], [5.452, 8.656, 9.522], [8.202, 7.645, 10.731], [8.253, 0.338, 10.282], [5.171, 7.343, 10.423], [8.589, 0.316, 13.218], [9.193, 3.17, 13.332], [2.477, 9.292, 13.647], [9.304, 6.249, 5.271], [7.235, 2.443, 5.689], [7.643, 9.903, 6.09], [7.726, 0.898, 5.399], [8.896, 3.863, 9.532], [1.646, 8.319, 14.615], [0.268, 4.088, 5.354], [0.856, 7.983, 5.456], [9.045, 4.25, 21.802], [7.545, 6.146, 15.956], [2.5, 2.497, 21.426], [5.966, 0.481, 14.388], [9.042, 0.751, 21.798], [1.029, 9.499, 20.041], [10.415, 7.748, 20.327], [4.587, 0.781, 18.102], [4.901, 9.424, 16.305], [1.027, 2.5, 20.039], [6.182, 7.723, 16.447], [2.38, 2.585, 15.967], [7.703, 4.156, 17.578], [3.752, 9.505, 19.843], [7.04, 3.942, 14.488], [2.501, 9.498, 21.428], [2.501, 5.997, 21.422], [7.752, 5.998, 21.43], [7.877, 1.674, 15.826], [3.745, 2.682, 17.626], [5.167, 7.75, 20.324], [3.6, 9.372, 17.806], [3.795, 7.75, 21.794], [8.786, 9.472, 17.751], [8.772, 5.988, 17.748], [7.446, 9.46, 16.232], [7.748, 2.498, 21.427], [1.939, 9.849, 16.914], [8.78, 2.399, 17.676], [0.987, 4.32, 16.47], [1.352, 0.749, 21.854], [4.931, 6.053, 16.2], [3.795, 4.248, 21.792], [10.415, 0.748, 20.327], [7.556, 2.069, 13.88], [6.604, 7.752, 21.854], [6.277, 2.497, 20.036], [4.938, 7.705, 18.19], [10.221, 4.351, 18.197], [10.097, 2.834, 16.165], [6.156, 0.616, 16.517], [3.754, 6.0, 19.838], [8.801, 6.467, 13.405], [6.28, 6.0, 20.04], [5.162, 0.748, 20.327], [1.354, 4.251, 21.852], [2.422, 4.213, 17.942], [9.003, 9.499, 19.843], [7.75, 9.498, 21.426], [10.413, 4.249, 20.327], [9.045, 7.748, 21.8], [8.852, 5.064, 14.58], [1.354, 7.746, 21.853], [3.548, 5.978, 17.699], [1.07, 7.829, 16.523], [6.361, 8.255, 14.342], [4.076, 9.12, 13.555], [10.091, 0.736, 18.051], [10.174, 7.752, 18.172], [9.002, 5.998, 19.844], [1.03, 5.998, 20.032], [6.603, 4.248, 21.851], [7.472, 0.752, 18.095], [5.177, 2.511, 16.186], [5.166, 4.248, 20.322], [6.601, 0.748, 21.853], [3.748, 2.494, 19.839], [3.794, 0.75, 21.802], [4.939, 4.261, 18.137], [8.999, 2.502, 19.842], [2.442, 7.683, 18.019], [6.281, 9.5, 20.034], [8.679, 8.548, 14.178], [0.607, 0.787, 15.76], [2.108, 6.034, 16.224], [6.155, 4.421, 16.278], [7.613, 7.691, 17.976], [0.444, 4.631, 14.241], [2.291, 0.31, 14.208], [1.37, 2.53, 13.042], [9.977, 9.207, 16.041], [3.058, 2.077, 13.857]]}, "notes_on_the_results": {"known_limit": "Where our DFT code holds a lanthanide's 4f shell in the core, it uses pslibrary's PAW files with an added f projector. That projector was set by agreement with VASP, so a repeat in VASP isn't wholly independent. "}, "run_times": ["melt and quench of 2 cells with the learned potential PET-MAD, 64 runs (154 atoms): 2,997 to 4,966 s each on 4 vCPUs (AMD EPYC, Intel Xeon).", "r²SCAN relaxation in our DFT code, 128 runs (154 atoms): 98 to 805 s each on 16 vCPUs (AMD EPYC, Intel Xeon).", "HSE06 single point in our DFT code, 4 runs (154 atoms): 372 to 585 s each on 16 vCPUs (AMD EPYC)."]}